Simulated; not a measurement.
{"material": "amorphous Ga₂Sn₂O₇ on 4H-SiC", "family": "amorphous insulators on GaN and silicon carbide", "design": {"channel": "4H-SiC", "host": "Sn", "guest": "Ga", "share": 0.5, "nitrogen": 0}, "what": "one periodic stack of amorphous Ga₂Sn₂O₇ and 4H-SiC(0001), with two interfaces", "formula": "Ga20Sn20C120H24O82Si120", "method": "Quenched from the melt with the learned potential PET-MAD, and partly relaxed in r²SCAN with the channel's inner planes held. The barriers use this stack's line-up, HSE06 edges for the channel, and dielectric-dependent PBE0 edges for the vibrating glass. The channel is two mirrored halves, whose backs are capped with hydrogen and face each other across a gap.", "check_against_measurements": {"summary": "Barriers for holes were compared with 18 photoemission values from three groups, mostly of simple oxides on GaN. A change of insulator within one group's values was 0.63 eV off, against 1.03 eV for predicting no change, but among the metal oxides alone it was hardly better than predicting no change. Barriers for electrons failed the same check (1.6 eV off, no better than no change), and oxynitrides, the interface's own dipole and the other properties are unchecked.", "properties": {"barrier for holes": {"bar": "missed, with an error in a change of 0.63 eV, where 0.5 was allowed and predicting no change gives 1.03", "least_change_taken_as_resolved": "0.65 eV"}}, "failed": {"barrier for electrons": "an error in a change of 1.63 eV, against a bar of 0.50 and 1.60 for predicting no change"}}, "known_limit": "Against 12 measured cases on GaN and SiC, ten of this method's conduction edges were within about 0.8 eV, as often high as low. MgO's was about 3 eV too low, and that of an oxide of Al and Ti 1.5 eV too high. So a change in the barrier for electrons between insulators was no better than predicting none.", "caveats": ["By our own rule, a cell is partly crystallised if its cations' strongest Bragg peak is over half a perfect crystal's. Glassy ones have 0.15 to 0.4 of it, and some lie between.", "The hybrid's gaps of these glasses can miss those of real films by about 2 eV either way. Silica's is 9.9 eV against a measured 8.9 (Afanas'ev and Stesmans, 2000), and MgO's barriers on GaN are 2.3 eV for holes and 0.1 for electrons, against a measured 1.2 and 2.8 (Supardan and colleagues, 2019)."], "quench_ps": 14.4, "partly_crystallised": false, "strongest_bragg_peak_of_the_cations": 0.462, "barriers_ev": {"electrons": -1.753, "holes": 1.993}, "r2scan_gap_at_one_k_point_ev": 1.164, "largest_force_left_ev_angstrom": 0.034, "structure_from_learned_potential": {"lattice_angstrom": [[9.228, 5.328, 0.0], [-9.228, 5.328, 0.0], [0.0, 0.0, 44.9]], "sites_fractional": [["Si", 0.0022, 0.5119, 0.6115], ["Si", 0.1698, 0.845, 0.6112], ["Si", 0.0028, 0.0126, 0.6107], ["Si", 0.1724, 0.3454, 0.6097], ["Si", 0.3348, 0.6758, 0.6112], ["Si", 0.3355, 0.1744, 0.6102], ["Si", 0.5017, 0.5144, 0.6119], ["Si", 0.6734, 0.8439, 0.6113], ["Si", 0.5037, 0.0105, 0.6105], ["Si", 0.6726, 0.3417, 0.6106], ["Si", 0.8333, 0.6734, 0.6104], ["Si", 0.8363, 0.1745, 0.6105], ["C", 0.169, 0.6764, 0.5968], ["C", 0.3373, 0.0088, 0.596], ["C", 0.1702, 0.1756, 0.5961], ["C", 0.3366, 0.51, 0.5959], ["C", 0.5044, 0.8424, 0.5976], ["C", 0.5036, 0.3437, 0.5982], ["C", 0.6686, 0.6751, 0.5966], ["C", 0.8364, 0.0084, 0.596], ["C", 0.6699, 0.1745, 0.5961], ["C", 0.8351, 0.5081, 0.596], ["C", 0.0003, 0.8418, 0.5974], ["C", 0.0031, 0.3426, 0.5971], ["Si", 0.1669, 0.6683, 0.5549], ["Si", 0.334, 0.0011, 0.5544], ["Si", 0.1671, 0.1679, 0.5543], ["Si", 0.334, 0.5017, 0.5544], ["Si", 0.5007, 0.8348, 0.555], ["Si", 0.5007, 0.3355, 0.5551], ["Si", 0.6666, 0.6679, 0.5546], ["Si", 0.8336, 0.0011, 0.5544], ["Si", 0.667, 0.1677, 0.5543], ["Si", 0.8337, 0.5013, 0.5544], ["Si", 0.9999, 0.8346, 0.5549], ["Si", 0.0005, 0.335, 0.5548], ["C", 0.1667, 0.5, 0.5404], ["C", 0.3333, 0.8333, 0.5404], ["C", 0.1667, 1.0, 0.5404], ["C", 0.3333, 0.3333, 0.5404], ["C", 0.5, 0.6667, 0.5404], ["C", 0.5, 0.1667, 0.5404], ["C", 0.6667, 0.5, 0.5404], ["C", 0.8333, 0.8333, 0.5404], ["C", 0.6667, 1.0, 0.5404], ["C", 0.8333, 0.3333, 0.5404], ["C", 0.0, 0.6667, 0.5404], ["C", 0.0, 0.1667, 0.5404], ["Si", 0.1667, 0.5, 0.4982], ["Si", 0.3333, 0.8333, 0.4982], ["Si", 0.1667, 1.0, 0.4982], ["Si", 0.3333, 0.3333, 0.4982], ["Si", 0.5, 0.6667, 0.4982], ["Si", 0.5, 0.1667, 0.4982], ["Si", 0.6667, 0.5, 0.4982], ["Si", 0.8333, 0.8333, 0.4982], ["Si", 0.6667, 1.0, 0.4982], ["Si", 0.8333, 0.3333, 0.4982], ["Si", 0.0, 0.6667, 0.4982], ["Si", 0.0, 0.1667, 0.4982], ["C", 0.1667, 0.6667, 0.4841], ["C", 0.3333, 0.0, 0.4841], ["C", 0.1667, 0.1667, 0.4841], ["C", 0.3333, 0.5, 0.4841], ["C", 0.5, 0.8333, 0.4841], ["C", 0.5, 0.3333, 0.4841], ["C", 0.6667, 0.6667, 0.4841], ["C", 0.8333, 0.0, 0.4841], ["C", 0.6667, 0.1667, 0.4841], ["C", 0.8333, 0.5, 0.4841], ["C", 0.0, 0.8333, 0.4841], ["C", 0.0, 0.3333, 0.4841], ["Si", 0.1667, 0.6667, 0.4421], ["Si", 0.3333, 0.0, 0.4421], ["Si", 0.1667, 0.1667, 0.4421], ["Si", 0.3333, 0.5, 0.4421], ["Si", 0.5, 0.8333, 0.4421], ["Si", 0.5, 0.3333, 0.4421], ["Si", 0.6667, 0.6667, 0.4421], ["Si", 0.8333, 0.0, 0.4421], ["Si", 0.6667, 0.1667, 0.4421], ["Si", 0.8333, 0.5, 0.4421], ["Si", 0.0, 0.8333, 0.4421], ["Si", 0.0, 0.3333, 0.4421], ["C", 1.0, 0.5, 0.4282], ["C", 0.1667, 0.8333, 0.4282], ["C", 0.0, 0.0, 0.4282], ["C", 0.1667, 0.3333, 0.4282], ["C", 0.3333, 0.6667, 0.4282], ["C", 0.3333, 0.1667, 0.4282], ["C", 0.5, 0.5, 0.4282], ["C", 0.6667, 0.8333, 0.4282], ["C", 0.5, 1.0, 0.4282], ["C", 0.6667, 0.3333, 0.4282], ["C", 0.8333, 0.6667, 0.4282], ["C", 0.8333, 0.1667, 0.4282], ["Si", 1.0, 0.5, 0.386], ["Si", 0.1667, 0.8333, 0.386], ["Si", 0.0, 0.0, 0.386], ["Si", 0.1667, 0.3333, 0.386], ["Si", 0.3333, 0.6667, 0.386], ["Si", 0.3333, 0.1667, 0.386], ["Si", 0.5, 0.5, 0.386], ["Si", 0.6667, 0.8333, 0.386], ["Si", 0.5, 1.0, 0.386], ["Si", 0.6667, 0.3333, 0.386], ["Si", 0.8333, 0.6667, 0.386], ["Si", 0.8333, 0.1667, 0.386], ["C", 0.1667, 0.6667, 0.372], ["C", 0.3333, 0.0, 0.372], ["C", 0.1667, 0.1667, 0.372], ["C", 0.3333, 0.5, 0.372], ["C", 0.5, 0.8333, 0.372], ["C", 0.5, 0.3333, 0.372], ["C", 0.6667, 0.6667, 0.372], ["C", 0.8333, 0.0, 0.372], ["C", 0.6667, 0.1667, 0.372], ["C", 0.8333, 0.5, 0.372], ["C", 0.0, 0.8333, 0.372], ["C", 0.0, 0.3333, 0.372], ["H", 0.1667, 0.6667, 0.3482], ["H", 0.3333, 0.0, 0.3482], ["H", 0.1667, 0.1667, 0.3482], ["H", 0.3333, 0.5, 0.3482], ["H", 0.5, 0.8333, 0.3482], ["H", 0.5, 0.3333, 0.3482], ["H", 0.6667, 0.6667, 0.3482], ["H", 0.8333, 0.0, 0.3482], ["H", 0.6667, 0.1667, 0.3482], ["H", 0.8333, 0.5, 0.3482], ["H", 0.0, 0.8333, 0.3482], ["H", 0.0, 0.3333, 0.3482], ["Si", 0.9944, 0.4921, 0.9993], ["Si", 0.1659, 0.8288, 0.9998], ["Si", 0.9978, 0.9944, 0.9999], ["Si", 0.1616, 0.3262, 0.001], ["Si", 0.3305, 0.6613, 0.001], ["Si", 0.3282, 0.1599, 0.9995], ["Si", 0.4996, 0.4955, 0.0009], ["Si", 0.6654, 0.8298, 0.9998], ["Si", 0.496, 0.9921, 0.9989], ["Si", 0.6641, 0.3309, 0.9991], ["Si", 0.8281, 0.6614, 0.9989], ["Si", 0.8288, 0.1619, 0.9996], ["C", 0.1633, 0.6613, 0.0134], ["C", 0.3319, 0.995, 0.0138], ["C", 0.1629, 0.1607, 0.0144], ["C", 0.3316, 0.4956, 0.0143], ["C", 0.4979, 0.8284, 0.0141], ["C", 0.4971, 0.328, 0.0136], ["C", 0.6643, 0.6636, 0.0143], ["C", 0.8319, 0.9971, 0.0137], ["C", 0.6618, 0.1621, 0.0131], ["C", 0.8302, 0.4968, 0.0138], ["C", 0.9978, 0.8275, 0.0134], ["C", 0.9953, 0.3274, 0.0143], ["Si", 0.1658, 0.6658, 0.0558], ["Si", 0.3334, 0.9993, 0.0558], ["Si", 0.1658, 0.1654, 0.056], ["Si", 0.3334, 0.4996, 0.0563], ["Si", 0.4998, 0.8327, 0.056], ["Si", 0.4997, 0.3322, 0.0558], ["Si", 0.6664, 0.6663, 0.056], ["Si", 0.8335, 0.9999, 0.0558], ["Si", 0.6655, 0.166, 0.0555], ["Si", 0.8328, 0.4996, 0.0556], ["Si", 0.9996, 0.8321, 0.0556], ["Si", 0.9987, 0.332, 0.056], ["C", 0.1667, 0.5, 0.07], ["C", 0.3333, 0.8333, 0.07], ["C", 0.1667, 1.0, 0.07], ["C", 0.3333, 0.3333, 0.07], ["C", 0.5, 0.6667, 0.07], ["C", 0.5, 0.1667, 0.07], ["C", 0.6667, 0.5, 0.07], ["C", 0.8333, 0.8333, 0.07], ["C", 0.6667, 1.0, 0.07], ["C", 0.8333, 0.3333, 0.07], ["C", 0.0, 0.6667, 0.07], ["C", 0.0, 0.1667, 0.07], ["Si", 0.1667, 0.5, 0.1122], ["Si", 0.3333, 0.8333, 0.1122], ["Si", 0.1667, 1.0, 0.1122], ["Si", 0.3333, 0.3333, 0.1122], ["Si", 0.5, 0.6667, 0.1122], ["Si", 0.5, 0.1667, 0.1122], ["Si", 0.6667, 0.5, 0.1122], ["Si", 0.8333, 0.8333, 0.1122], ["Si", 0.6667, 1.0, 0.1122], ["Si", 0.8333, 0.3333, 0.1122], ["Si", 0.0, 0.6667, 0.1122], ["Si", 0.0, 0.1667, 0.1122], ["C", 0.1667, 0.6667, 0.1262], ["C", 0.3333, 0.0, 0.1262], ["C", 0.1667, 0.1667, 0.1262], ["C", 0.3333, 0.5, 0.1262], ["C", 0.5, 0.8333, 0.1262], ["C", 0.5, 0.3333, 0.1262], ["C", 0.6667, 0.6667, 0.1262], ["C", 0.8333, 0.0, 0.1262], ["C", 0.6667, 0.1667, 0.1262], ["C", 0.8333, 0.5, 0.1262], ["C", 0.0, 0.8333, 0.1262], ["C", 0.0, 0.3333, 0.1262], ["Si", 0.1667, 0.6667, 0.1682], ["Si", 0.3333, 0.0, 0.1682], ["Si", 0.1667, 0.1667, 0.1682], ["Si", 0.3333, 0.5, 0.1682], ["Si", 0.5, 0.8333, 0.1682], ["Si", 0.5, 0.3333, 0.1682], ["Si", 0.6667, 0.6667, 0.1682], ["Si", 0.8333, 0.0, 0.1682], ["Si", 0.6667, 0.1667, 0.1682], ["Si", 0.8333, 0.5, 0.1682], ["Si", 0.0, 0.8333, 0.1682], ["Si", 0.0, 0.3333, 0.1682], ["C", 1.0, 0.5, 0.1821], ["C", 0.1667, 0.8333, 0.1821], ["C", 0.0, 0.0, 0.1821], ["C", 0.1667, 0.3333, 0.1821], ["C", 0.3333, 0.6667, 0.1821], ["C", 0.3333, 0.1667, 0.1821], ["C", 0.5, 0.5, 0.1821], ["C", 0.6667, 0.8333, 0.1821], ["C", 0.5, 1.0, 0.1821], ["C", 0.6667, 0.3333, 0.1821], ["C", 0.8333, 0.6667, 0.1821], ["C", 0.8333, 0.1667, 0.1821], ["Si", 1.0, 0.5, 0.2243], ["Si", 0.1667, 0.8333, 0.2243], ["Si", 0.0, 0.0, 0.2243], ["Si", 0.1667, 0.3333, 0.2243], ["Si", 0.3333, 0.6667, 0.2243], ["Si", 0.3333, 0.1667, 0.2243], ["Si", 0.5, 0.5, 0.2243], ["Si", 0.6667, 0.8333, 0.2243], ["Si", 0.5, 1.0, 0.2243], ["Si", 0.6667, 0.3333, 0.2243], ["Si", 0.8333, 0.6667, 0.2243], ["Si", 0.8333, 0.1667, 0.2243], ["C", 0.1667, 0.6667, 0.2384], ["C", 0.3333, 0.0, 0.2384], ["C", 0.1667, 0.1667, 0.2384], ["C", 0.3333, 0.5, 0.2384], ["C", 0.5, 0.8333, 0.2384], ["C", 0.5, 0.3333, 0.2384], ["C", 0.6667, 0.6667, 0.2384], ["C", 0.8333, 0.0, 0.2384], ["C", 0.6667, 0.1667, 0.2384], ["C", 0.8333, 0.5, 0.2384], ["C", 0.0, 0.8333, 0.2384], ["C", 0.0, 0.3333, 0.2384], ["H", 0.1667, 0.6667, 0.2622], ["H", 0.3333, 0.0, 0.2622], ["H", 0.1667, 0.1667, 0.2622], ["H", 0.3333, 0.5, 0.2622], ["H", 0.5, 0.8333, 0.2622], ["H", 0.5, 0.3333, 0.2622], ["H", 0.6667, 0.6667, 0.2622], ["H", 0.8333, 0.0, 0.2622], ["H", 0.6667, 0.1667, 0.2622], ["H", 0.8333, 0.5, 0.2622], ["H", 0.0, 0.8333, 0.2622], ["H", 0.0, 0.3333, 0.2622], ["O", 0.3181, 0.4118, 0.8006], ["O", 0.9959, 0.9796, 0.9634], ["O", 0.6534, 0.5057, 0.6925], ["O", 0.1762, 0.8716, 0.6465], ["Sn", 0.1454, 0.9915, 0.8541], ["O", 0.8437, 0.1248, 0.8634], ["Sn", 0.6763, 0.6965, 0.6774], ["Ga", 0.5033, 0.341, 0.7104], ["O", 0.6916, 0.1164, 0.8082], ["O", 0.4407, 0.2243, 0.7983], ["O", 0.1333, 0.801, 0.8588], ["O", 0.8273, 0.1666, 0.6467], ["O", 0.1605, 0.1552, 0.9086], ["O", 0.8125, 0.4823, 0.9148], ["Sn", 0.1515, 0.4783, 0.8857], ["O", 0.9901, 0.8248, 0.9166], ["Sn", 0.8453, 0.5176, 0.6748], ["Sn", 0.0555, 0.8575, 0.7084], ["O", 0.6902, 0.3408, 0.6471], ["O", 0.8247, 0.3459, 0.698], ["O", 0.1373, 0.644, 0.9095], ["O", 0.6472, 0.4186, 0.751], ["O", 0.5054, 0.4821, 0.8649], ["Ga", 0.3263, 0.4787, 0.9492], ["Sn", 0.8407, 0.3293, 0.9357], ["O", 0.4467, 0.9757, 0.8553], ["O", 0.4966, 0.82, 0.9145], ["Sn", 0.5026, 0.1454, 0.8909], ["Ga", 0.177, 0.2246, 0.7267], ["Sn", 0.5078, 0.1036, 0.8187], ["O", 0.1475, 0.3608, 0.7482], ["O", 0.3306, 0.65, 0.8673], ["O", 0.1848, 0.0736, 0.6988], ["Sn", 0.3242, 0.5371, 0.6772], ["O", 0.3248, 0.171, 0.647], ["O", 0.6755, 0.8394, 0.9637], ["Sn", 0.4993, 0.422, 0.7795], ["O", 0.6639, 0.6515, 0.9152], ["O", 0.3348, 0.6776, 0.647], ["Ga", 0.1769, 0.1965, 0.668], ["Sn", 0.8847, 0.0664, 0.7765], ["O", 0.8122, 0.158, 0.963], ["O", 0.34, 0.1556, 0.8654], ["O", 0.4819, 0.5792, 0.7575], ["O", 0.1786, 0.8345, 0.9627], ["O", 0.9942, 0.2477, 0.8073], ["O", 0.2403, 0.8551, 0.7019], ["Ga", 0.992, 0.6105, 0.8326], ["O", 0.1602, 0.0996, 0.8165], ["O", 0.3251, 0.6489, 0.9635], ["O", 0.4919, 0.9665, 0.9624], ["O", 0.8512, 0.9309, 0.808], ["Sn", 0.1654, 0.007, 0.9361], ["O", 0.3182, 0.6877, 0.7628], ["Ga", 0.3437, 0.3181, 0.8867], ["O", 0.8545, 0.4311, 0.812], ["Sn", 0.8505, 0.27, 0.8347], ["Sn", 0.5241, 0.6704, 0.8861], ["O", 0.629, 0.8, 0.8542], ["O", 0.3333, 0.4849, 0.9089], ["O", 0.5018, 0.5439, 0.6482], ["Sn", 0.171, 0.7388, 0.775], ["O", 0.9784, 0.7027, 0.7961], ["O", 0.3575, 0.2548, 0.7467], ["O", 0.8062, 0.658, 0.9629], ["Ga", 0.5146, 0.7713, 0.742], ["O", 0.8156, 0.9745, 0.9173], ["O", 0.1864, 0.3232, 0.8631], ["O", 0.9954, 0.5228, 0.6471], ["O", 0.1853, 0.6616, 0.8169], ["O", 0.4951, 0.3157, 0.9114], ["O", 0.4947, 0.4899, 0.9639], ["O", 0.516, 0.1835, 0.6954], ["O", 0.1647, 0.5271, 0.7002], ["O", 0.3307, 0.355, 0.6962], ["O", 0.6713, 0.3429, 0.9625], ["O", 0.8473, 0.2059, 0.7498], ["Ga", 0.1659, 0.2781, 0.823], ["O", 0.3095, 0.9459, 0.7994], ["Ga", 0.6775, 0.0533, 0.7333], ["O", 0.1676, 0.3305, 0.9651], ["O", 0.8192, 0.6632, 0.6473], ["Ga", 0.6588, 0.9805, 0.9362], ["Ga", 0.6645, 0.4776, 0.8482], ["O", 0.7233, 0.9144, 0.7501], ["Sn", 0.9985, 0.3791, 0.7228], ["O", 0.1921, 0.3555, 0.6463], ["Ga", 0.3016, 0.7851, 0.8473], ["Ga", 0.8184, 0.8147, 0.9367], ["Sn", 0.8275, 0.5194, 0.775], ["Ga", 0.6828, 0.1852, 0.672], ["O", 0.5088, 0.0323, 0.6473], ["O", 0.508, 0.6882, 0.7012], ["O", 0.6991, 0.8543, 0.6477], ["Sn", 0.3418, 0.0129, 0.6743], ["O", 0.1369, 0.885, 0.7525], ["O", 0.7074, 0.0478, 0.6935], ["O", 0.8632, 0.8694, 0.695], ["O", 0.6654, 0.1481, 0.9148], ["O", 0.93, 0.6496, 0.7092], ["O", 0.6677, 0.521, 0.8073], ["Sn", 0.3164, 0.8024, 0.934], ["Ga", 0.2874, 0.5084, 0.769], ["Ga", 0.8626, 0.0373, 0.6759], ["O", 0.9955, 0.4569, 0.8581], ["O", 0.9668, 0.9761, 0.8682], ["Ga", 0.9696, 0.1247, 0.8962], ["O", 0.6309, 0.2727, 0.8531], ["O", 0.0098, 0.0452, 0.6469], ["Sn", 0.2427, 0.0731, 0.7765], ["O", 0.4916, 0.9355, 0.7415], ["O", 0.9965, 0.3114, 0.9109], ["O", 0.0053, 0.5317, 0.7553], ["O", 0.317, 0.1495, 0.9638], ["O", 0.8551, 0.6123, 0.8604], ["Ga", 0.6461, 0.4792, 0.9345], ["O", 0.3213, 0.9772, 0.9131], ["Ga", 0.9613, 0.656, 0.8979], ["O", 0.9876, 0.4797, 0.9636], ["O", 0.027, 0.2002, 0.6977], ["O", 0.0716, 0.0892, 0.758], ["Ga", 0.8032, 0.9455, 0.8453]]}, "structure_after_r2scan": {"lattice_angstrom": [[9.228, 5.328, 0.0], [-9.228, 5.328, 0.0], [0.0, 0.0, 44.9]], "sites_fractional": [["Si", 0.0019, 0.5087, 0.6113], ["Si", 0.1686, 0.8415, 0.6108], ["Si", 0.0022, 0.0093, 0.6101], ["Si", 0.1719, 0.3422, 0.6095], ["Si", 0.3342, 0.6728, 0.611], ["Si", 0.3348, 0.1711, 0.61], ["Si", 0.5012, 0.5108, 0.6114], ["Si", 0.6731, 0.8407, 0.6109], ["Si", 0.5031, 0.007, 0.61], ["Si", 0.6718, 0.3381, 0.6103], ["Si", 0.8328, 0.6697, 0.61], ["Si", 0.8357, 0.1714, 0.61], ["C", 0.1685, 0.6736, 0.5968], ["C", 0.3366, 0.0059, 0.596], ["C", 0.1699, 0.173, 0.5961], ["C", 0.3359, 0.5071, 0.596], ["C", 0.5039, 0.8393, 0.5976], ["C", 0.503, 0.3407, 0.5984], ["C", 0.6682, 0.6722, 0.5965], ["C", 0.8358, 0.0057, 0.5959], ["C", 0.6693, 0.1715, 0.596], ["C", 0.8347, 0.505, 0.596], ["C", 0.9995, 0.8387, 0.5973], ["C", 0.0028, 0.3399, 0.5973], ["Si", 0.1669, 0.6677, 0.5548], ["Si", 0.3339, 0.0007, 0.5543], ["Si", 0.1671, 0.1675, 0.5542], ["Si", 0.3338, 0.5013, 0.5543], ["Si", 0.5007, 0.8342, 0.5549], ["Si", 0.5006, 0.3349, 0.555], ["Si", 0.6666, 0.6674, 0.5544], ["Si", 0.8335, 0.0006, 0.5542], ["Si", 0.667, 0.1673, 0.5542], ["Si", 0.8336, 0.5008, 0.5543], ["Si", 0.9996, 0.8339, 0.5547], ["Si", 0.0005, 0.3346, 0.5547], ["C", 0.1667, 0.5, 0.5404], ["C", 0.3333, 0.8333, 0.5404], ["C", 0.1667, 1.0, 0.5404], ["C", 0.3333, 0.3333, 0.5404], ["C", 0.5, 0.6667, 0.5404], ["C", 0.5, 0.1667, 0.5404], ["C", 0.6667, 0.5, 0.5404], ["C", 0.8333, 0.8333, 0.5404], ["C", 0.6667, 1.0, 0.5404], ["C", 0.8333, 0.3333, 0.5404], ["C", 0.0, 0.6667, 0.5404], ["C", 0.0, 0.1667, 0.5404], ["Si", 0.1667, 0.5, 0.4982], ["Si", 0.3333, 0.8333, 0.4982], ["Si", 0.1667, 1.0, 0.4982], ["Si", 0.3333, 0.3333, 0.4982], ["Si", 0.5, 0.6667, 0.4982], ["Si", 0.5, 0.1667, 0.4982], ["Si", 0.6667, 0.5, 0.4982], ["Si", 0.8333, 0.8333, 0.4982], ["Si", 0.6667, 1.0, 0.4982], ["Si", 0.8333, 0.3333, 0.4982], ["Si", 0.0, 0.6667, 0.4982], ["Si", 0.0, 0.1667, 0.4982], ["C", 0.1667, 0.6667, 0.4841], ["C", 0.3333, 0.0, 0.4841], ["C", 0.1667, 0.1667, 0.4841], ["C", 0.3333, 0.5, 0.4841], ["C", 0.5, 0.8333, 0.4841], ["C", 0.5, 0.3333, 0.4841], ["C", 0.6667, 0.6667, 0.4841], ["C", 0.8333, 0.0, 0.4841], ["C", 0.6667, 0.1667, 0.4841], ["C", 0.8333, 0.5, 0.4841], ["C", 0.0, 0.8333, 0.4841], ["C", 0.0, 0.3333, 0.4841], ["Si", 0.1667, 0.6667, 0.4421], ["Si", 0.3333, 0.0, 0.4421], ["Si", 0.1667, 0.1667, 0.4421], ["Si", 0.3333, 0.5, 0.4421], ["Si", 0.5, 0.8333, 0.4421], ["Si", 0.5, 0.3333, 0.4421], ["Si", 0.6667, 0.6667, 0.4421], ["Si", 0.8333, 0.0, 0.4421], ["Si", 0.6667, 0.1667, 0.4421], ["Si", 0.8333, 0.5, 0.4421], ["Si", 0.0, 0.8333, 0.4421], ["Si", 0.0, 0.3333, 0.4421], ["C", 1.0, 0.5, 0.4282], ["C", 0.1667, 0.8333, 0.4282], ["C", 0.0, 0.0, 0.4282], ["C", 0.1667, 0.3333, 0.4282], ["C", 0.3333, 0.6667, 0.4282], ["C", 0.3333, 0.1667, 0.4282], ["C", 0.5, 0.5, 0.4282], ["C", 0.6667, 0.8333, 0.4282], ["C", 0.5, 1.0, 0.4282], ["C", 0.6667, 0.3333, 0.4282], ["C", 0.8333, 0.6667, 0.4282], ["C", 0.8333, 0.1667, 0.4282], ["Si", 1.0, 0.5, 0.386], ["Si", 0.1667, 0.8333, 0.386], ["Si", 0.0, 0.0, 0.386], ["Si", 0.1667, 0.3333, 0.386], ["Si", 0.3333, 0.6667, 0.386], ["Si", 0.3333, 0.1667, 0.386], ["Si", 0.5, 0.5, 0.386], ["Si", 0.6667, 0.8333, 0.386], ["Si", 0.5, 1.0, 0.386], ["Si", 0.6667, 0.3333, 0.386], ["Si", 0.8333, 0.6667, 0.386], ["Si", 0.8333, 0.1667, 0.386], ["C", 0.1667, 0.6667, 0.372], ["C", 0.3333, 0.0, 0.372], ["C", 0.1667, 0.1667, 0.372], ["C", 0.3333, 0.5, 0.372], ["C", 0.5, 0.8333, 0.372], ["C", 0.5, 0.3333, 0.372], ["C", 0.6667, 0.6667, 0.372], ["C", 0.8333, 0.0, 0.372], ["C", 0.6667, 0.1667, 0.372], ["C", 0.8333, 0.5, 0.372], ["C", 0.0, 0.8333, 0.372], ["C", 0.0, 0.3333, 0.372], ["H", 0.1667, 0.6667, 0.3482], ["H", 0.3333, 0.0, 0.3482], ["H", 0.1667, 0.1667, 0.3482], ["H", 0.3333, 0.5, 0.3482], ["H", 0.5, 0.8333, 0.3482], ["H", 0.5, 0.3333, 0.3482], ["H", 0.6667, 0.6667, 0.3482], ["H", 0.8333, 0.0, 0.3482], ["H", 0.6667, 0.1667, 0.3482], ["H", 0.8333, 0.5, 0.3482], ["H", 0.0, 0.8333, 0.3482], ["H", 0.0, 0.3333, 0.3482], ["Si", 0.9945, 0.4903, 0.9992], ["Si", 0.1655, 0.8266, 0.0001], ["Si", 0.9968, 0.9923, 0.9999], ["Si", 0.1613, 0.324, 0.0006], ["Si", 0.3302, 0.6591, 0.0011], ["Si", 0.3277, 0.1584, 0.9993], ["Si", 0.5, 0.4938, 0.001], ["Si", 0.6649, 0.8274, 0.0002], ["Si", 0.4957, 0.99, 0.999], ["Si", 0.6642, 0.3289, 0.9992], ["Si", 0.8276, 0.6589, 0.9992], ["Si", 0.8285, 0.1596, 0.9998], ["C", 0.1632, 0.6594, 0.0133], ["C", 0.3316, 0.9938, 0.0136], ["C", 0.1625, 0.1591, 0.0141], ["C", 0.3314, 0.4935, 0.014], ["C", 0.4973, 0.8264, 0.014], ["C", 0.4968, 0.3261, 0.0134], ["C", 0.6642, 0.6616, 0.0143], ["C", 0.8315, 0.9951, 0.0137], ["C", 0.6617, 0.1603, 0.013], ["C", 0.8305, 0.4949, 0.0137], ["C", 0.9974, 0.8258, 0.0132], ["C", 0.9956, 0.3258, 0.014], ["Si", 0.1657, 0.6654, 0.0559], ["Si", 0.3334, 0.9992, 0.0558], ["Si", 0.1656, 0.1651, 0.056], ["Si", 0.3333, 0.4992, 0.0562], ["Si", 0.4996, 0.8322, 0.0561], ["Si", 0.4995, 0.3318, 0.0558], ["Si", 0.6663, 0.6659, 0.0562], ["Si", 0.8335, 0.9997, 0.0559], ["Si", 0.6654, 0.1656, 0.0556], ["Si", 0.8328, 0.4993, 0.0557], ["Si", 0.9995, 0.8318, 0.0557], ["Si", 0.9988, 0.3316, 0.0559], ["C", 0.1667, 0.5, 0.07], ["C", 0.3333, 0.8333, 0.07], ["C", 0.1667, 1.0, 0.07], ["C", 0.3333, 0.3333, 0.07], ["C", 0.5, 0.6667, 0.07], ["C", 0.5, 0.1667, 0.07], ["C", 0.6667, 0.5, 0.07], ["C", 0.8333, 0.8333, 0.07], ["C", 0.6667, 1.0, 0.07], ["C", 0.8333, 0.3333, 0.07], ["C", 0.0, 0.6667, 0.07], ["C", 0.0, 0.1667, 0.07], ["Si", 0.1667, 0.5, 0.1122], ["Si", 0.3333, 0.8333, 0.1122], ["Si", 0.1667, 1.0, 0.1122], ["Si", 0.3333, 0.3333, 0.1122], ["Si", 0.5, 0.6667, 0.1122], ["Si", 0.5, 0.1667, 0.1122], ["Si", 0.6667, 0.5, 0.1122], ["Si", 0.8333, 0.8333, 0.1122], ["Si", 0.6667, 1.0, 0.1122], ["Si", 0.8333, 0.3333, 0.1122], ["Si", 0.0, 0.6667, 0.1122], ["Si", 0.0, 0.1667, 0.1122], ["C", 0.1667, 0.6667, 0.1262], ["C", 0.3333, 0.0, 0.1262], ["C", 0.1667, 0.1667, 0.1262], ["C", 0.3333, 0.5, 0.1262], ["C", 0.5, 0.8333, 0.1262], ["C", 0.5, 0.3333, 0.1262], ["C", 0.6667, 0.6667, 0.1262], ["C", 0.8333, 0.0, 0.1262], ["C", 0.6667, 0.1667, 0.1262], ["C", 0.8333, 0.5, 0.1262], ["C", 0.0, 0.8333, 0.1262], ["C", 0.0, 0.3333, 0.1262], ["Si", 0.1667, 0.6667, 0.1682], ["Si", 0.3333, 0.0, 0.1682], ["Si", 0.1667, 0.1667, 0.1682], ["Si", 0.3333, 0.5, 0.1682], ["Si", 0.5, 0.8333, 0.1682], ["Si", 0.5, 0.3333, 0.1682], ["Si", 0.6667, 0.6667, 0.1682], ["Si", 0.8333, 0.0, 0.1682], ["Si", 0.6667, 0.1667, 0.1682], ["Si", 0.8333, 0.5, 0.1682], ["Si", 0.0, 0.8333, 0.1682], ["Si", 0.0, 0.3333, 0.1682], ["C", 1.0, 0.5, 0.1821], ["C", 0.1667, 0.8333, 0.1821], ["C", 0.0, 0.0, 0.1821], ["C", 0.1667, 0.3333, 0.1821], ["C", 0.3333, 0.6667, 0.1821], ["C", 0.3333, 0.1667, 0.1821], ["C", 0.5, 0.5, 0.1821], ["C", 0.6667, 0.8333, 0.1821], ["C", 0.5, 1.0, 0.1821], ["C", 0.6667, 0.3333, 0.1821], ["C", 0.8333, 0.6667, 0.1821], ["C", 0.8333, 0.1667, 0.1821], ["Si", 1.0, 0.5, 0.2243], ["Si", 0.1667, 0.8333, 0.2243], ["Si", 0.0, 0.0, 0.2243], ["Si", 0.1667, 0.3333, 0.2243], ["Si", 0.3333, 0.6667, 0.2243], ["Si", 0.3333, 0.1667, 0.2243], ["Si", 0.5, 0.5, 0.2243], ["Si", 0.6667, 0.8333, 0.2243], ["Si", 0.5, 1.0, 0.2243], ["Si", 0.6667, 0.3333, 0.2243], ["Si", 0.8333, 0.6667, 0.2243], ["Si", 0.8333, 0.1667, 0.2243], ["C", 0.1667, 0.6667, 0.2384], ["C", 0.3333, 0.0, 0.2384], ["C", 0.1667, 0.1667, 0.2384], ["C", 0.3333, 0.5, 0.2384], ["C", 0.5, 0.8333, 0.2384], ["C", 0.5, 0.3333, 0.2384], ["C", 0.6667, 0.6667, 0.2384], ["C", 0.8333, 0.0, 0.2384], ["C", 0.6667, 0.1667, 0.2384], ["C", 0.8333, 0.5, 0.2384], ["C", 0.0, 0.8333, 0.2384], ["C", 0.0, 0.3333, 0.2384], ["H", 0.1667, 0.6667, 0.2622], ["H", 0.3333, 0.0, 0.2622], ["H", 0.1667, 0.1667, 0.2622], ["H", 0.3333, 0.5, 0.2622], ["H", 0.5, 0.8333, 0.2622], ["H", 0.5, 0.3333, 0.2622], ["H", 0.6667, 0.6667, 0.2622], ["H", 0.8333, 0.0, 0.2622], ["H", 0.6667, 0.1667, 0.2622], ["H", 0.8333, 0.5, 0.2622], ["H", 0.0, 0.8333, 0.2622], ["H", 0.0, 0.3333, 0.2622], ["O", 0.3142, 0.3953, 0.8002], ["O", 0.9934, 0.9754, 0.9631], ["O", 0.6526, 0.4974, 0.6926], ["O", 0.1734, 0.8655, 0.6463], ["Sn", 0.1448, 0.995, 0.8614], ["O", 0.8361, 0.1145, 0.8629], ["Sn", 0.6763, 0.6884, 0.6766], ["Ga", 0.4995, 0.331, 0.7086], ["O", 0.689, 0.1076, 0.8077], ["O", 0.4374, 0.2137, 0.7993], ["O", 0.1341, 0.8025, 0.8612], ["O", 0.8259, 0.1603, 0.6464], ["O", 0.1524, 0.1239, 0.9045], ["O", 0.8144, 0.4771, 0.9144], ["Sn", 0.151, 0.4673, 0.8856], ["O", 0.9887, 0.8173, 0.9165], ["Sn", 0.8438, 0.5088, 0.6743], ["Sn", 0.0556, 0.8478, 0.7082], ["O", 0.6895, 0.3346, 0.647], ["O", 0.8248, 0.3374, 0.6975], ["O", 0.138, 0.6357, 0.9093], ["O", 0.6461, 0.4058, 0.7508], ["O", 0.5118, 0.4818, 0.8643], ["Ga", 0.3287, 0.4762, 0.9494], ["Sn", 0.8416, 0.3249, 0.9362], ["O", 0.4479, 0.9698, 0.8558], ["O", 0.4952, 0.8144, 0.9146], ["Sn", 0.5057, 0.141, 0.8913], ["Ga", 0.1762, 0.2113, 0.7269], ["Sn", 0.5057, 0.0932, 0.8189], ["O", 0.1448, 0.347, 0.7479], ["O", 0.328, 0.6417, 0.8675], ["O", 0.1803, 0.0641, 0.6988], ["Sn", 0.3249, 0.53, 0.6762], ["O", 0.3226, 0.1639, 0.6471], ["O", 0.6735, 0.8338, 0.9638], ["Sn", 0.4978, 0.4084, 0.7793], ["O", 0.664, 0.6466, 0.915], ["O", 0.334, 0.6726, 0.6469], ["Ga", 0.1746, 0.1884, 0.6676], ["Sn", 0.8813, 0.0552, 0.7759], ["O", 0.8118, 0.1531, 0.9629], ["O", 0.3511, 0.1565, 0.8651], ["O", 0.4785, 0.5643, 0.757], ["O", 0.1778, 0.83, 0.9627], ["O", 0.9913, 0.2329, 0.8077], ["O", 0.241, 0.8479, 0.7015], ["Ga", 0.9907, 0.5999, 0.8318], ["O", 0.1569, 0.0821, 0.8195], ["O", 0.3246, 0.645, 0.9633], ["O", 0.4908, 0.9629, 0.9623], ["O", 0.8391, 0.9168, 0.8071], ["Sn", 0.1632, 0.9969, 0.9373], ["O", 0.3164, 0.6738, 0.7638], ["Ga", 0.3569, 0.3213, 0.8853], ["O", 0.8585, 0.4218, 0.8106], ["Sn", 0.8484, 0.2609, 0.8342], ["Sn", 0.5239, 0.6672, 0.8864], ["O", 0.6197, 0.7938, 0.8538], ["O", 0.3347, 0.4762, 0.9088], ["O", 0.5013, 0.5387, 0.6481], ["Sn", 0.1729, 0.7303, 0.7748], ["O", 0.9766, 0.6905, 0.7947], ["O", 0.354, 0.24, 0.7474], ["O", 0.8058, 0.6532, 0.9628], ["Ga", 0.5142, 0.7556, 0.7417], ["O", 0.809, 0.9649, 0.9176], ["O", 0.1907, 0.3148, 0.863], ["O", 0.9955, 0.5181, 0.6471], ["O", 0.1844, 0.6614, 0.8182], ["O", 0.4994, 0.3133, 0.9112], ["O", 0.4968, 0.4881, 0.9637], ["O", 0.5128, 0.1735, 0.695], ["O", 0.1679, 0.5179, 0.7004], ["O", 0.3299, 0.3447, 0.6963], ["O", 0.6722, 0.3392, 0.9623], ["O", 0.8442, 0.1922, 0.7491], ["Ga", 0.1633, 0.2619, 0.823], ["O", 0.3158, 0.9374, 0.7976], ["Ga", 0.6755, 0.0374, 0.7324], ["O", 0.1688, 0.3272, 0.9645], ["O", 0.8167, 0.6549, 0.6472], ["Ga", 0.6568, 0.9749, 0.9374], ["Ga", 0.6669, 0.4698, 0.8477], ["O", 0.7232, 0.9001, 0.7491], ["Sn", 0.9985, 0.3649, 0.7215], ["O", 0.1926, 0.3496, 0.6464], ["Ga", 0.2967, 0.7803, 0.8495], ["Ga", 0.8162, 0.8084, 0.9373], ["Sn", 0.8291, 0.5081, 0.7735], ["Ga", 0.6814, 0.1766, 0.6712], ["O", 0.508, 0.026, 0.6471], ["O", 0.5081, 0.6782, 0.701], ["O", 0.7003, 0.8492, 0.6476], ["Sn", 0.3397, 0.004, 0.6733], ["O", 0.138, 0.8762, 0.7524], ["O", 0.7051, 0.0382, 0.6927], ["O", 0.863, 0.8603, 0.6944], ["O", 0.6671, 0.1428, 0.9148], ["O", 0.9288, 0.6403, 0.709], ["O", 0.6668, 0.508, 0.8069], ["Sn", 0.3155, 0.7963, 0.9343], ["Ga", 0.2843, 0.4937, 0.7688], ["Ga", 0.8588, 0.0267, 0.6744], ["O", 0.9978, 0.4459, 0.8573], ["O", 0.9509, 0.961, 0.8679], ["Ga", 0.9571, 0.1103, 0.8956], ["O", 0.6358, 0.2669, 0.8529], ["O", 0.0086, 0.0404, 0.6466], ["Sn", 0.2371, 0.0605, 0.7781], ["O", 0.4902, 0.9179, 0.7412], ["O", 0.9946, 0.3, 0.9105], ["O", 0.0061, 0.5191, 0.7543], ["O", 0.3154, 0.1474, 0.9633], ["O", 0.8579, 0.6022, 0.8598], ["Ga", 0.649, 0.4764, 0.9353], ["O", 0.3214, 0.9716, 0.913], ["Ga", 0.9643, 0.6507, 0.8976], ["O", 0.9887, 0.4771, 0.9633], ["O", 0.0243, 0.1909, 0.6978], ["O", 0.0698, 0.0778, 0.7591], ["Ga", 0.7949, 0.9347, 0.8443]]}, "definitions": "The barrier for holes is the channel's valence edge less the insulator's, and that for electrons is the insulator's conduction edge less the channel's. By our own rule, the glass's valence edge passes over one filled level for every 20 anions, which in oxides usually puts it 0.2 to 0.7 eV under the highest, and with nitrogen can put it further. Its conduction edge passes over up to as many empty levels that are spread over fewer than ten atoms.", "run_times": ["r²SCAN and HSE06 on the channel's crystal (8 atoms): 8 s on 16 vCPUs (Intel Xeon).", "melt, quench and vibrations of the glass with PET-MAD, 6 runs (121 atoms): 1,995 to 3,324 s each on 4 vCPUs (AMD EPYC).", "r²SCAN relaxation of the glass in the DFT code, 6 runs (121 atoms): 168 to 764 s each on 16 vCPUs (AMD EPYC, Intel Xeon).", "levels of the glass in the DFT code, once with HSE06 and twice with dielectric-dependent PBE0, 6 runs (121 atoms): 390 to 684 s each on 16 vCPUs (AMD EPYC, Intel Xeon).", "melt and quench of the insulator on the channel with PET-MAD, 10 runs (290 atoms): 951 to 1,818 s each on 16 vCPUs (AMD EPYC, Intel Xeon).", "r²SCAN relaxation of the stack in the DFT code, 10 runs (386 atoms): 301 to 1,641 s each on 16 vCPUs (AMD EPYC, Intel Xeon)."]}